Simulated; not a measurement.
{"subject": "A step of wet etching: the Si–O bond of SiF₃–OSi(NH₂)₃, attacked in water by H₃O⁺ (hydrolysis), with 3 further water molecules", "context": "The cluster is a free molecule that stands for one site of silicon oxynitride, with no lattice to hold it. The etchant is met in acid baths. Clusters and etchants are crossed systematically, so this needn't be a workable etch, and one step's rate isn't a film's etch rate.", "cluster_smiles": "N[Si](N)(N)[O:2][Si:1](F)(F)F", "etchant_smiles": "[OH3+:3]", "numbered_atoms": "1 is the centre, 2 leaves it, and 3 or an atom like it attacks. Protons on N, O, S and halogens are free to move, so the names are of the starting forms.", "total_charge": 1, "method": {"search": "A learned potential (OrbMol-v2), with a correction for the solvent that we fitted to DFT, searched at random for the complexes, intermediates and saddles, with protons passing directly or by way of the other molecules. It kept only paths on which the named etchant breaks the named bond, though a water may bind the centre too, and which leave the cluster's other bonds whole. So an attack by another of the molecules, on another bond or on a capping group may be faster. Most of that search ran on a quicker network that we taught to copy the potential, which then refined the lowest. All structures are closed shells, so no path by way of radicals, or of the solid's own electrons and holes, was searched.", "structures_and_vibrations": "B3LYP-D4 in PySCF, in a C-PCM continuum of water with SMD's radii (but at least 2 Å for metals), then converged the lowest candidates, followed each saddle downhill to both its ends by relaxations in short steps, and gave the vibrations, by differences of its forces. Its basis is def2-SVP on H to F, and def2-TZVP on heavier atoms without the main groups' f functions, with diffuse functions on N, chalcogens and halogens. Every structure, vibration and energy here is from DFT or beyond. ", "energies": "Final energies are single points by PySCF, in the def2-TZVPD basis with density fitting, in SMD's continuum of water at 25 °C, with SMD18's radii for Br and I and at least 2 Å for each metal. Elements past Kr have def2's scalar-relativistic core potentials, and there is no other relativity, no spin–orbit coupling and no counterpoise correction. The second continuum is C-PCM, with 1.2 times the van der Waals radii (1.32 Å for H, and at least 2.4 Å for metals) and no surface tensions. The values in a vacuum are on the same structures. There most ions with two or more negative charges don't bind their last electrons, which only the basis holds in. CCSD(T) is a composite estimate of its basis limit in a vacuum, with ωB97M-V's solvation energy added: Hartree–Fock in quadruple zeta, MP2's correlation extrapolated from triple and quadruple zeta (both by PySCF), and Psi4's DLPNO-CCSD(T) less its local MP2 in triple zeta, with its normal cut-offs, but for a tight one on pairs and looser ones on triples. The bases are jun-cc-pV(n+d)Z for H, B to F and Al to Cl, cc-pwCVnZ for the d block, and aug-cc-pwCVnZ less its highest diffuse shell for the heavier p block, with core potentials from Cu on. The d block's outer cores and the heavier p block's d shells are correlated, and other cores are frozen. On 14 small reactions of ours, the local approximation was 0.014 eV (0.6% of their mean size) from canonical CCSD(T) on average, and at most 0.04 eV (3%), and bound every complex a little too weakly.", "charges_and_bond_orders": "Charges, Wiberg's bond orders (both in intrinsic atomic orbitals) and frontier levels are ωB97M-V's in SMD. Atoms are numbered by their lines in that point's own structure, and angles are in degrees.", "free_energies": "A free energy adds to each method's energy the zero-point and thermal terms of a rigid rotor and harmonic oscillator, with Grimme's free-rotor entropy for soft modes, at 1 mol/L. Each state is the lowest arrangement that was found for it, with no symmetry number or entropy of conformers, so values are for one bond. Changes of conformer and of hydrogen bonds, the moves of protons away from an intermediate's centre or within the reactants' and products' complexes, and a metal's uptake of water are all taken to be fast.", "barriers_and_rates": "The barrier is the largest rise in free energy along the path, from the separate reactants, their complex, or any intermediate that is reached before that rise's top. B3LYP-D4, with estimated thermal terms, judges which minima off the path are so reached. But where such a minimum seemed deep enough to raise the barrier, and its way in lay within about 30 kJ/mol of that top, ωB97M-V at 25 °C settles it for all methods. Every method's barrier is along the path that is lowest by ωB97M-V, which needn't be its own lowest. Rates are Eyring's, with no tunnelling or recrossing. The continuum is that of pure water at 25 °C at every temperature, which is a rough stand-in for a hot or concentrated bath, and its own entropy is counted in the energy. Bringing molecules together costs a gas's entropy here, so a barrier from the separate reactants probably grows too fast with temperature, by roughly 15 kJ/mol in 100 K, and these rates give no reliable activation energy."}, "known_errors": "These calculations missed their check against measurements, in every method. On 31 measured rates of molecules in water, ωB97M-V's barriers are 13 kJ/mol (17%) off on average, which is over a hundredfold in rate. It orders 49 of 53 clearly different pairs of molecules' rates rightly, but its differences are about as far off as the measured ones are large. Against 19 etch rates of Si, Ge and their compounds, each taken as one site's barrier, it's 27 kJ/mol (30%) off, and orders only 16 of 21 clear pairs rightly, so it doesn't predict selectivities. Its 22 activation energies are 30 kJ/mol (51%) too low on average. No molecule tested an oxidation, fluoride's attack on Si, or any bond of Si or Ge but Si–O, and nothing tested HfO₂, ZrO₂, a low-k film or any III–V compound but AlN. For Si–O bonds, ωB97M-V's barriers are 13 kJ/mol (19%) too high on average for four methylsiloxanes with H₃O⁺ and OH⁻, but 30 (30%) too low against six etch rates of silica. Water's own path also runs in such a bath, so a barrier above water's doesn't mean that this etchant slows the step. In our own tests, three new searches in place of the one, with an earlier and less thorough way of following them up, moved 102 barriers by 4 kJ/mol (6%) on average, 13 of them by over 10, and by at most 26. Converging and vibrating the structures again in a triple-zeta basis on every atom moved 21 smaller cases' barriers by 1.2 kJ/mol (1.4%) on average, and by at most 4. The forces leave out the grid's response. Adding it, on a finer grid, moved 34 structures' free energies by 0.3 kJ/mol on average (0.4% of a typical barrier), and by at most 3.", "separate_reactants": {"about": "The zero of every level is the cluster alone at 1 mol/L, and the etchant together with its waters at 1 mol/L, each in the continuum.", "cluster": {"centre": "Si6", "centre's_charge": 2.14, "centre's_neighbours": [{"atoms": "Si6–O5", "group": "O(Si), which leaves", "length_ang": 1.574, "bond_order": 0.83, "charge": -1.02, "hydrogen_bonds_accepted": 0}, {"atoms": "Si6–F7", "group": "F", "length_ang": 1.587, "bond_order": 0.66, "charge": -0.57, "hydrogen_bonds_accepted": 0, "angle_from_the_leaving_atom": 111}, {"atoms": "Si6–F8", "group": "F", "length_ang": 1.589, "bond_order": 0.65, "charge": -0.57, "hydrogen_bonds_accepted": 0, "angle_from_the_leaving_atom": 113}, {"atoms": "Si6–F9", "group": "F", "length_ang": 1.588, "bond_order": 0.66, "charge": -0.57, "hydrogen_bonds_accepted": 0, "angle_from_the_leaving_atom": 113}], "highest_filled_eV": -9.486, "lowest_empty_eV": 0.623}, "etchant_with_its_waters": {"molecules": "H₃O⁺ + 3 H₂O", "highest_filled_eV": -12.24, "imaginary_modes_counted_as_real_per_cm": ["30i"]}}, "mechanism": "associative: the centre takes a new group, and the bond breaks afterwards", "lowest_path_found": [{"point": "the reactants' complex", "molecules": "Si₂H₇N₃OF₃⁺ + 4 H₂O", "free_energy_at_25_C_kJ_per_mol": {"ωB97M-V": -2.8, "PBE0-D3(BJ)": -7.0, "r²SCAN-D4": -7.1, "LC-ωPBE-D3(BJ)": -3.1, "ωB97M-V in C-PCM": -8.5}, "energy_without_thermal_terms_by_ωB97M-V_kJ_per_mol": -75.7, "centre": "Si6", "centre's_charge": 2.14, "centre's_neighbours": [{"atoms": "Si6–O5", "group": "O(Si), which leaves", "length_ang": 1.577, "bond_order": 0.78, "charge": -1.01, "hydrogen_bonds_accepted": 0}, {"atoms": "Si6–F7", "group": "F", "length_ang": 1.583, "bond_order": 0.66, "charge": -0.56, "hydrogen_bonds_accepted": 0, "angle_from_the_leaving_atom": 113}, {"atoms": "Si6–F8", "group": "F", "length_ang": 1.581, "bond_order": 0.66, "charge": -0.56, "hydrogen_bonds_accepted": 0, "angle_from_the_leaving_atom": 113}, {"atoms": "Si6–F9", "group": "F", "length_ang": 1.585, "bond_order": 0.66, "charge": -0.57, "hydrogen_bonds_accepted": 0, "angle_from_the_leaving_atom": 110}]}, {"point": "held point 1", "what": "No lower saddle was found for this part, in which Si6–O13 forms. In its place this is the structure relaxed with Si6–O13 held apart, from which DFT falls to the bonded side when it's let go.", "force_left_on_that_bond_eV_per_ang": 0.06, "free_energy_at_25_C_kJ_per_mol": {"ωB97M-V": 4.7, "PBE0-D3(BJ)": 0.2, "r²SCAN-D4": 0.1, "LC-ωPBE-D3(BJ)": 4.0, "ωB97M-V in C-PCM": 0.8}, "energy_without_thermal_terms_by_ωB97M-V_kJ_per_mol": -68.7, "centre": "Si6", "centre's_charge": 2.15, "centre's_neighbours": [{"atoms": "Si6–O5", "group": "O(Si), which leaves", "length_ang": 1.578, "bond_order": 0.78, "charge": -1.01, "hydrogen_bonds_accepted": 0}, {"atoms": "Si6–F7", "group": "F", "length_ang": 1.581, "bond_order": 0.67, "charge": -0.56, "hydrogen_bonds_accepted": 0, "angle_from_the_leaving_atom": 113}, {"atoms": "Si6–F8", "group": "F", "length_ang": 1.581, "bond_order": 0.67, "charge": -0.56, "hydrogen_bonds_accepted": 0, "angle_from_the_leaving_atom": 112}, {"atoms": "Si6–F9", "group": "F", "length_ang": 1.587, "bond_order": 0.66, "charge": -0.57, "hydrogen_bonds_accepted": 0, "angle_from_the_leaving_atom": 111}, {"atoms": "Si6–O13", "group": "OH₂", "length_ang": 3.368, "bond_order": 0, "charge": -0.84, "hydrogen_bonds_accepted": 0, "angle_from_the_leaving_atom": 77}]}, {"point": "intermediate 1", "what": "an adduct", "molecules": "Si₂H₉N₃O₂F₃⁺ + 3 H₂O", "free_energy_at_25_C_kJ_per_mol": {"ωB97M-V": -9.7, "PBE0-D3(BJ)": -15.1, "r²SCAN-D4": -16.5, "LC-ωPBE-D3(BJ)": -13.0, "ωB97M-V in C-PCM": -12.4}, "energy_without_thermal_terms_by_ωB97M-V_kJ_per_mol": -97.4, "centre": "Si6", "centre's_charge": 2.05, "centre's_neighbours": [{"atoms": "Si6–O5", "group": "O(Si), which leaves", "length_ang": 1.634, "bond_order": 0.68, "charge": -1.01, "hydrogen_bonds_accepted": 0}, {"atoms": "Si6–F7", "group": "F", "length_ang": 1.664, "bond_order": 0.56, "charge": -0.62, "hydrogen_bonds_accepted": 0, "angle_from_the_leaving_atom": 96}, {"atoms": "Si6–F8", "group": "F", "length_ang": 1.624, "bond_order": 0.61, "charge": -0.59, "hydrogen_bonds_accepted": 0, "angle_from_the_leaving_atom": 117}, {"atoms": "Si6–F9", "group": "F", "length_ang": 1.626, "bond_order": 0.6, "charge": -0.59, "hydrogen_bonds_accepted": 0, "angle_from_the_leaving_atom": 118}, {"atoms": "Si6–O11", "group": "OH₂", "length_ang": 1.856, "bond_order": 0.43, "charge": -0.72, "hydrogen_bonds_accepted": 0, "angle_from_the_leaving_atom": 92}]}, {"point": "saddle 1", "what": "Between the two ends of its descents, H26 moves from O12 to O13.", "unstable_mode_per_cm": "459i", "that_mode_mostly_changes": ["O12–H26", "O13–H26"], "free_energy_at_25_C_kJ_per_mol": {"ωB97M-V": -13.7, "PBE0-D3(BJ)": -17.6, "r²SCAN-D4": -23.7, "LC-ωPBE-D3(BJ)": -19.8, "ωB97M-V in C-PCM": -9.3}, "energy_without_thermal_terms_by_ωB97M-V_kJ_per_mol": -83.0, "note": "By ωB97M-V, with the thermal terms, it lies under a neighbouring minimum, and so is no barrier from that side.", "centre": "Si6", "centre's_charge": 2.02, "centre's_neighbours": [{"atoms": "Si6–O5", "group": "O(Si), which leaves", "length_ang": 1.654, "bond_order": 0.66, "charge": -1.02, "hydrogen_bonds_accepted": 0}, {"atoms": "Si6–F7", "group": "F", "length_ang": 1.688, "bond_order": 0.52, "charge": -0.64, "hydrogen_bonds_accepted": 0, "angle_from_the_leaving_atom": 94}, {"atoms": "Si6–F8", "group": "F", "length_ang": 1.711, "bond_order": 0.49, "charge": -0.62, "hydrogen_bonds_accepted": 1, "angle_from_the_leaving_atom": 92}, {"atoms": "Si6–F9", "group": "F", "length_ang": 1.634, "bond_order": 0.61, "charge": -0.59, "hydrogen_bonds_accepted": 0, "angle_from_the_leaving_atom": 118}, {"atoms": "Si6–O12", "group": "OH", "length_ang": 1.698, "bond_order": 0.62, "charge": -0.8, "hydrogen_bonds_accepted": 1, "angle_from_the_leaving_atom": 118}], "other_changing_bonds": [{"atoms": "O12–H26", "length_ang": 1.23, "bond_order": 0.39}, {"atoms": "O13–H26", "length_ang": 1.186, "bond_order": 0.44}]}, {"point": "intermediate 2", "what": "an adduct", "molecules": "Si₂H₉N₃O₂F₃⁺ + 3 H₂O", "free_energy_at_25_C_kJ_per_mol": {"ωB97M-V": -24.5, "PBE0-D3(BJ)": -29.6, "r²SCAN-D4": -31.2, "LC-ωPBE-D3(BJ)": -30.6, "ωB97M-V in C-PCM": -21.2}, "energy_without_thermal_terms_by_ωB97M-V_kJ_per_mol": -112.7, "centre": "Si6", "centre's_charge": 2.02, "centre's_neighbours": [{"atoms": "Si6–O5", "group": "O(Si), which leaves", "length_ang": 1.674, "bond_order": 0.61, "charge": -1.0, "hydrogen_bonds_accepted": 0}, {"atoms": "Si6–F7", "group": "F", "length_ang": 1.686, "bond_order": 0.52, "charge": -0.65, "hydrogen_bonds_accepted": 0, "angle_from_the_leaving_atom": 91}, {"atoms": "Si6–F8", "group": "F", "length_ang": 1.719, "bond_order": 0.49, "charge": -0.62, "hydrogen_bonds_accepted": 1, "angle_from_the_leaving_atom": 90}, {"atoms": "Si6–F9", "group": "F", "length_ang": 1.632, "bond_order": 0.61, "charge": -0.59, "hydrogen_bonds_accepted": 0, "angle_from_the_leaving_atom": 117}, {"atoms": "Si6–O12", "group": "OH", "length_ang": 1.67, "bond_order": 0.7, "charge": -0.88, "hydrogen_bonds_accepted": 1, "angle_from_the_leaving_atom": 120}]}, {"point": "saddle 2", "what": "Between the two ends of its descents, H20 moves from O13 to O5.", "unstable_mode_per_cm": "332i", "that_mode_mostly_changes": ["O13–H20", "O5–H20"], "free_energy_at_25_C_kJ_per_mol": {"ωB97M-V": 1.3, "PBE0-D3(BJ)": -1.2, "r²SCAN-D4": -6.5, "LC-ωPBE-D3(BJ)": -3.0, "ωB97M-V in C-PCM": 6.0}, "energy_without_thermal_terms_by_ωB97M-V_kJ_per_mol": -72.3, "centre": "Si6", "centre's_charge": 2.02, "centre's_neighbours": [{"atoms": "Si6–O5", "group": "OH(Si), which leaves", "length_ang": 1.896, "bond_order": 0.4, "charge": -0.9, "hydrogen_bonds_accepted": 0}, {"atoms": "Si6–F7", "group": "F", "length_ang": 1.626, "bond_order": 0.6, "charge": -0.59, "hydrogen_bonds_accepted": 0, "angle_from_the_leaving_atom": 86}, {"atoms": "Si6–F8", "group": "F", "length_ang": 1.663, "bond_order": 0.56, "charge": -0.63, "hydrogen_bonds_accepted": 0, "angle_from_the_leaving_atom": 174}, {"atoms": "Si6–F9", "group": "F", "length_ang": 1.635, "bond_order": 0.58, "charge": -0.59, "hydrogen_bonds_accepted": 0, "angle_from_the_leaving_atom": 85}, {"atoms": "Si6–O12", "group": "OH", "length_ang": 1.63, "bond_order": 0.78, "charge": -0.93, "hydrogen_bonds_accepted": 0, "angle_from_the_leaving_atom": 92}], "other_changing_bonds": [{"atoms": "O5–H20", "length_ang": 1.156, "bond_order": 0.46}, {"atoms": "O13–H20", "length_ang": 1.265, "bond_order": 0.36}]}, {"point": "intermediate 3", "what": "an adduct", "molecules": "Si₂H₉N₃O₂F₃⁺ + 3 H₂O", "free_energy_at_25_C_kJ_per_mol": {"ωB97M-V": 1.2, "PBE0-D3(BJ)": 0.3, "r²SCAN-D4": -4.1, "LC-ωPBE-D3(BJ)": -1.4, "ωB97M-V in C-PCM": 3.2}, "energy_without_thermal_terms_by_ωB97M-V_kJ_per_mol": -74.6, "centre": "Si6", "centre's_charge": 2.03, "centre's_neighbours": [{"atoms": "Si6–O5", "group": "OH(Si), which leaves", "length_ang": 1.96, "bond_order": 0.35, "charge": -0.87, "hydrogen_bonds_accepted": 0}, {"atoms": "Si6–F7", "group": "F", "length_ang": 1.619, "bond_order": 0.61, "charge": -0.59, "hydrogen_bonds_accepted": 0, "angle_from_the_leaving_atom": 84}, {"atoms": "Si6–F8", "group": "F", "length_ang": 1.653, "bond_order": 0.57, "charge": -0.62, "hydrogen_bonds_accepted": 0, "angle_from_the_leaving_atom": 174}, {"atoms": "Si6–F9", "group": "F", "length_ang": 1.628, "bond_order": 0.59, "charge": -0.59, "hydrogen_bonds_accepted": 0, "angle_from_the_leaving_atom": 84}, {"atoms": "Si6–O12", "group": "OH", "length_ang": 1.623, "bond_order": 0.79, "charge": -0.93, "hydrogen_bonds_accepted": 0, "angle_from_the_leaving_atom": 90}]}, {"point": "saddle 3", "what": "Between the two ends of its descents, Si6–O5 breaks.", "unstable_mode_per_cm": "122i", "that_mode_mostly_changes": ["O5–Si6"], "free_energy_at_25_C_kJ_per_mol": {"ωB97M-V": 4.3, "PBE0-D3(BJ)": 4.9, "r²SCAN-D4": 0.7, "LC-ωPBE-D3(BJ)": 4.5, "ωB97M-V in C-PCM": 3.6}, "energy_without_thermal_terms_by_ωB97M-V_kJ_per_mol": -73.5, "centre": "Si6", "centre's_charge": 2.05, "centre's_neighbours": [{"atoms": "Si6–O5", "group": "OH(Si), which leaves", "length_ang": 2.185, "bond_order": 0.24, "charge": -0.87, "hydrogen_bonds_accepted": 0}, {"atoms": "Si6–F7", "group": "F", "length_ang": 1.605, "bond_order": 0.63, "charge": -0.58, "hydrogen_bonds_accepted": 0, "angle_from_the_leaving_atom": 81}, {"atoms": "Si6–F8", "group": "F", "length_ang": 1.631, "bond_order": 0.59, "charge": -0.61, "hydrogen_bonds_accepted": 0, "angle_from_the_leaving_atom": 175}, {"atoms": "Si6–F9", "group": "F", "length_ang": 1.611, "bond_order": 0.61, "charge": -0.58, "hydrogen_bonds_accepted": 0, "angle_from_the_leaving_atom": 81}, {"atoms": "Si6–O12", "group": "OH", "length_ang": 1.607, "bond_order": 0.82, "charge": -0.92, "hydrogen_bonds_accepted": 0, "angle_from_the_leaving_atom": 87}]}, {"point": "the products' complex", "molecules": "SiH₂O₂F₃⁻ + SiH₉N₃O²⁺ + 2 H₂O", "free_energy_at_25_C_kJ_per_mol": {"ωB97M-V": -24.5, "PBE0-D3(BJ)": -28.8, "r²SCAN-D4": -31.4, "LC-ωPBE-D3(BJ)": -30.2, "ωB97M-V in C-PCM": -26.1}, "energy_without_thermal_terms_by_ωB97M-V_kJ_per_mol": -107.3, "centre": "Si6", "centre's_charge": 2.01, "centre's_neighbours": [{"atoms": "Si6–O5", "group": "OH(Si), which leaves", "length_ang": 4.428, "bond_order": 0, "charge": -0.91, "hydrogen_bonds_accepted": 0}, {"atoms": "Si6–F7", "group": "F", "length_ang": 1.713, "bond_order": 0.47, "charge": -0.62, "hydrogen_bonds_accepted": 1}, {"atoms": "Si6–F8", "group": "F", "length_ang": 1.636, "bond_order": 0.59, "charge": -0.6, "hydrogen_bonds_accepted": 0}, {"atoms": "Si6–F9", "group": "F", "length_ang": 1.702, "bond_order": 0.51, "charge": -0.65, "hydrogen_bonds_accepted": 0}, {"atoms": "Si6–O10", "group": "OH", "length_ang": 1.671, "bond_order": 0.69, "charge": -0.88, "hydrogen_bonds_accepted": 1}, {"atoms": "Si6–O12", "group": "OH", "length_ang": 1.675, "bond_order": 0.68, "charge": -0.88, "hydrogen_bonds_accepted": 1}]}], "barrier": {"at_25_C_kJ_per_mol": {"ωB97M-V": 28.7, "PBE0-D3(BJ)": 34.5, "r²SCAN-D4": 31.8, "LC-ωPBE-D3(BJ)": 35.2, "ωB97M-V in C-PCM": 27.2}, "range_over_the_methods_kJ_per_mol": 8.0, "that_range_as_percent_of_ωB97M-V's_barrier": 28, "by_ωB97M-V_it_runs": "from intermediate 2 to saddle 3", "its_parts_by_ωB97M-V_kJ_per_mol": {"energy_in_a_vacuum": 21.1, "the_continuum": 18.1, "zero_point_energy": -9.2, "thermal_enthalpy": 1.2, "minus_T_times_entropy": -2.5}, "the_same_rise_by_the_structures'_B3LYP-D4_kJ_per_mol": 39.4}, "rates": [{"celsius": 25, "barrier_by_ωB97M-V_kJ_per_mol": 28.7, "log10_of_the_rate_per_second_with_1_mol_per_L_of_etchant": {"ωB97M-V": 7.8, "PBE0-D3(BJ)": 6.7, "r²SCAN-D4": 7.2, "LC-ωPBE-D3(BJ)": 6.6, "ωB97M-V in C-PCM": 8.0}}, {"celsius": 80, "barrier_by_ωB97M-V_kJ_per_mol": 28.4, "log10_of_the_rate_per_second_with_1_mol_per_L_of_etchant": {"ωB97M-V": 8.7, "PBE0-D3(BJ)": 7.8, "r²SCAN-D4": 8.2, "LC-ωPBE-D3(BJ)": 7.7, "ωB97M-V in C-PCM": 8.8}}, {"celsius": 160, "barrier_by_ωB97M-V_kJ_per_mol": 33.1, "log10_of_the_rate_per_second_with_1_mol_per_L_of_etchant": {"ωB97M-V": 9.0, "PBE0-D3(BJ)": 8.9, "r²SCAN-D4": 9.2, "LC-ωPBE-D3(BJ)": 8.8, "ωB97M-V in C-PCM": 8.7}}], "another_path": {"mechanism": "associative: the centre takes a new group, and the bond breaks afterwards", "points": ["the reactants' complex", "held point 1", "intermediate 1", "saddle 1", "intermediate 2", {"point": "saddle 4", "what": "Between the two ends of its descents, Si6–O5 breaks and H20 moves from O13 to O5.", "unstable_mode_per_cm": "121i", "that_mode_mostly_changes": ["O5–Si6"], "free_energy_at_25_C_kJ_per_mol": {"ωB97M-V": 13.5, "PBE0-D3(BJ)": 11.5, "r²SCAN-D4": 6.4, "LC-ωPBE-D3(BJ)": 12.5, "ωB97M-V in C-PCM": 11.8}, "energy_without_thermal_terms_by_ωB97M-V_kJ_per_mol": -66.6, "centre": "Si6", "centre's_charge": 2.05, "centre's_neighbours": [{"atoms": "Si6–O5", "group": "OH(Si), which leaves", "length_ang": 2.164, "bond_order": 0.25, "charge": -0.88, "hydrogen_bonds_accepted": 0}, {"atoms": "Si6–F7", "group": "F", "length_ang": 1.606, "bond_order": 0.63, "charge": -0.58, "hydrogen_bonds_accepted": 0, "angle_from_the_leaving_atom": 81}, {"atoms": "Si6–F8", "group": "F", "length_ang": 1.632, "bond_order": 0.59, "charge": -0.61, "hydrogen_bonds_accepted": 0, "angle_from_the_leaving_atom": 174}, {"atoms": "Si6–F9", "group": "F", "length_ang": 1.615, "bond_order": 0.6, "charge": -0.58, "hydrogen_bonds_accepted": 0, "angle_from_the_leaving_atom": 81}, {"atoms": "Si6–O12", "group": "OH", "length_ang": 1.607, "bond_order": 0.82, "charge": -0.92, "hydrogen_bonds_accepted": 0, "angle_from_the_leaving_atom": 88}], "other_changing_bonds": [{"atoms": "O5–H20", "length_ang": 1.048, "bond_order": 0.6}, {"atoms": "O13–H20", "length_ang": 1.465, "bond_order": 0.22}]}, "the products' complex"], "barrier_at_25_C_kJ_per_mol": {"ωB97M-V": 37.9, "PBE0-D3(BJ)": 41.1, "r²SCAN-D4": 37.6, "LC-ωPBE-D3(BJ)": 43.2, "ωB97M-V in C-PCM": 33.0}}, "other_minima": [{"point": "intermediate 4", "what": "an adduct", "molecules": "Si₂H₁₁N₃O₃F₃⁺ + 2 H₂O", "free_energy_at_25_C_kJ_per_mol": {"ωB97M-V": -16.3, "PBE0-D3(BJ)": -13.4, "r²SCAN-D4": -20.8, "LC-ωPBE-D3(BJ)": -19.7, "ωB97M-V in C-PCM": -15.8}, "energy_without_thermal_terms_by_ωB97M-V_kJ_per_mol": -107.8, "centre": "Si6", "centre's_charge": 1.97, "centre's_neighbours": [{"atoms": "Si6–O5", "group": "O(Si), which leaves", "length_ang": 1.702, "bond_order": 0.57, "charge": -1.02, "hydrogen_bonds_accepted": 0}, {"atoms": "Si6–F7", "group": "F", "length_ang": 1.668, "bond_order": 0.54, "charge": -0.63, "hydrogen_bonds_accepted": 0, "angle_from_the_leaving_atom": 95}, {"atoms": "Si6–F8", "group": "F", "length_ang": 1.678, "bond_order": 0.53, "charge": -0.63, "hydrogen_bonds_accepted": 0, "angle_from_the_leaving_atom": 169}, {"atoms": "Si6–F9", "group": "F", "length_ang": 1.687, "bond_order": 0.52, "charge": -0.62, "hydrogen_bonds_accepted": 1, "angle_from_the_leaving_atom": 94}, {"atoms": "Si6–O12", "group": "OH₂", "length_ang": 1.91, "bond_order": 0.39, "charge": -0.69, "hydrogen_bonds_accepted": 0, "angle_from_the_leaving_atom": 87}, {"atoms": "Si6–O13", "group": "OH₂", "length_ang": 1.87, "bond_order": 0.42, "charge": -0.7, "hydrogen_bonds_accepted": 0, "angle_from_the_leaving_atom": 87}]}], "net_reaction": {"about": "That bond's reaction with the neutral reagent, between separate molecules in the continuum with no explicit water, each at 1 mol/L but for water, which is pure. Against eight measured equilibria, ωB97M-V's net reactions are 28 kJ/mol (109%) too favourable for the four in which HF replaces a borate's OH, and 6 (47%) off on average for the rest.", "smiles": "N[Si](N)(N)O[Si](F)(F)F + O >> N[Si](N)(N)O + O[Si](F)(F)F", "free_energy_at_25_C_kJ_per_mol": {"ωB97M-V": 10.0, "PBE0-D3(BJ)": 10.7, "r²SCAN-D4": 9.5, "LC-ωPBE-D3(BJ)": 12.5, "CCSD(T)": 10.5, "ωB97M-V in C-PCM": 10.2}, "energy_without_thermal_terms_by_ωB97M-V_kJ_per_mol": 27.2}, "other_saddles_or_held_points": {"about": "These are the structures' own B3LYP-D4 energies, with no thermal terms, above the reactants' complex. None is on the paths above.", "list": [{"between": ["intermediate 4", "intermediate 1"], "is_a_saddle": true, "energy_kJ_per_mol": 4.1, "changing_bonds_ang": ["Si–O 3.01"]}, {"between": ["the products' complex", "an adduct"], "is_a_saddle": true, "energy_kJ_per_mol": 20.6, "changing_bonds_ang": ["O–Si 2.56", "O–H 1.05", "O–H 1.45"]}, {"between": ["intermediate 4", "an adduct"], "is_a_saddle": true, "energy_kJ_per_mol": 30.1, "changing_bonds_ang": ["O–H 1.21", "O–H 1.21", "O–H 1.69"]}]}, "starts_in_the_search": 9966, "series": ["SiF₃ bound to another Si through O, in which what changes is the group that leaves", "SiF₃–OSi(NH₂)₃ with each etchant"], "structures_ang": {"the separate cluster": ["N -1.439 -0.045 1.647", "Si -0.482 -0.443 0.292", "N -1.521 -1.065 -0.890", "N 0.865 -1.498 0.346", "O 0.237 1.044 -0.050", "Si 1.352 1.809 -0.855", "F 0.982 3.342 -1.035", "F 1.585 1.226 -2.314", "F 2.766 1.776 -0.133", "H -2.011 -0.763 2.087", "H -1.089 0.612 2.341", "H -1.176 -1.535 -1.723", "H -2.473 -0.728 -1.004", "H 0.706 -2.501 0.424", "H 1.698 -1.232 0.868"], "the reactants' complex": ["N 1.156 -1.132 0.479", "Si -0.606 -1.196 0.907", "N -0.695 -0.444 2.421", "N -1.310 -2.708 0.804", "O -1.208 -0.279 -0.313", "Si -2.064 0.752 -1.145", "F -3.296 1.318 -0.327", "F -1.220 1.985 -1.661", "F -2.664 0.060 -2.438", "O 1.274 -1.601 -2.262", "O -0.730 2.317 1.414", "O 1.651 1.659 0.241", "O 1.668 1.089 -2.467", "H 1.755 -1.702 1.089", "H 1.302 -1.453 -0.514", "H 0.148 -0.329 2.985", "H -1.504 -0.614 3.019", "H -1.253 -3.386 1.561", "H -1.595 -3.129 -0.078", "H 1.428 -0.638 -2.444", "H 1.509 -0.146 0.503", "H 2.037 -2.059 -2.645", "H -0.792 3.039 2.057", "H -0.821 1.490 1.938", "H 0.843 2.040 0.669", "H 2.406 2.131 0.621", "H 0.941 1.568 -2.892", "H 1.640 1.368 -1.521"], "held point 1": ["N 3.077 0.825 -0.992", "Si 1.599 0.234 -0.484", "N 1.677 -1.152 0.704", "N 0.619 -0.347 -1.732", "O 0.895 1.358 0.474", "Si 0.453 2.689 1.196", "F -0.832 3.340 0.543", "F 0.171 2.463 2.735", "F 1.595 3.787 1.115", "O -2.512 -2.182 -0.681", "O -0.886 -1.822 1.457", "O -2.131 0.497 -1.289", "O -2.237 0.691 1.538", "H 3.617 0.383 -1.732", "H 3.623 1.493 -0.452", "H 0.711 -1.467 1.010", "H 2.155 -1.978 0.321", "H -2.523 1.022 -2.003", "H 0.813 -0.061 -2.691", "H -2.168 -2.721 -1.409", "H 0.254 -1.300 -1.705", "H -2.481 -1.254 -1.010", "H -1.458 -2.076 0.684", "H -1.001 -2.521 2.119", "H -1.181 0.387 -1.522", "H 2.185 -0.895 1.561", "H -2.276 0.756 0.562", "H -1.757 -0.149 1.683"], "intermediate 1": ["N 0.900 3.215 0.121", "Si 0.263 1.688 -0.157", "N -1.261 1.384 0.826", "N -0.281 1.391 -1.750", "O 1.252 0.555 0.408", "Si 2.423 -0.585 0.406", "F 3.686 0.479 0.616", "F 2.760 -1.313 1.818", "F 3.017 -1.061 -1.030", "O -2.327 -1.161 0.187", "O 1.181 -1.945 0.178", "O -0.589 -2.117 2.055", "O -0.460 -1.444 -1.822", "H 1.486 3.427 0.926", "H 0.518 4.051 -0.315", "H -1.716 0.464 0.601", "H -1.976 2.111 0.687", "H -1.245 1.642 -1.981", "H 0.328 1.696 -2.511", "H -1.061 1.371 1.835", "H -3.268 -1.322 0.022", "H -1.849 -1.399 -0.641", "H 0.608 -1.847 -0.643", "H 0.531 -2.070 0.954", "H -0.773 -3.015 2.371", "H -1.365 -1.863 1.499", "H -0.376 -0.465 -1.969", "H -0.406 -1.868 -2.692"], "saddle 1": ["N -0.992 2.210 -1.131", "Si -0.109 0.689 -1.701", "N 1.430 0.926 -1.060", "N -0.081 0.552 -3.372", "O -1.070 -0.451 -1.071", "Si -1.049 -1.679 0.037", "F -0.084 -2.675 -0.924", "F -2.026 -0.789 1.124", "F -2.237 -2.797 -0.030", "O 2.483 -2.839 0.788", "O -1.253 1.747 1.705", "O 0.166 -1.670 1.224", "O 0.635 0.197 2.681", "H -1.074 2.229 -0.090", "H -1.953 2.254 -1.495", "H 1.578 1.293 -0.122", "H 2.219 0.364 -1.372", "H -0.811 0.072 -3.893", "H 0.499 1.142 -3.963", "H 2.786 -2.750 -0.130", "H 0.472 -0.024 3.614", "H -1.816 0.955 1.571", "H -0.526 3.079 -1.420", "H -1.762 2.352 2.268", "H 1.037 -2.129 1.012", "H 0.380 -0.740 2.001", "H -0.026 0.912 2.428", "H 3.182 -2.428 1.320"], "intermediate 2": ["N 3.032 0.614 0.428", "Si 1.445 0.151 0.251", "N 1.091 -1.529 0.878", "N 1.065 -0.009 -1.497", "O 0.383 1.110 0.927", "Si -1.099 1.370 1.661", "F -0.761 0.216 2.843", "F -1.462 2.569 0.484", "F -1.155 2.531 2.806", "O -0.360 2.319 -2.045", "O -1.648 -2.077 0.536", "O -2.429 0.474 1.194", "O -0.773 -1.993 -2.056", "H 3.788 0.235 -0.140", "H 3.371 1.071 1.273", "H 0.077 -1.807 0.781", "H 1.646 -2.261 0.411", "H 0.610 0.891 -1.821", "H 1.892 -0.166 -2.089", "H -0.762 2.505 -1.171", "H 0.369 -0.778 -1.731", "H 0.159 3.109 -2.258", "H -2.077 -1.236 0.824", "H -2.086 -2.794 1.018", "H -2.945 0.864 0.472", "H 1.314 -1.601 1.881", "H -1.458 -1.688 -2.671", "H -1.227 -2.093 -1.187"], "saddle 2": ["N -0.913 -0.273 -2.941", "Si -0.101 0.091 -1.523", "N 1.460 -0.857 -1.276", "N 0.431 1.683 -1.497", "O -0.958 -0.398 -0.192", "Si -1.527 -2.099 0.423", "F -2.976 -1.397 0.648", "F -2.135 -3.591 0.838", "F -1.134 -2.624 -1.075", "O 1.726 -0.383 1.496", "O 0.954 2.214 2.056", "O -0.404 -2.099 1.605", "O -1.477 1.305 1.448", "H -1.520 -1.084 -3.032", "H -0.619 0.103 -3.839", "H 2.211 -0.561 -1.913", "H 1.346 -1.869 -1.410", "H 1.150 2.011 -0.855", "H -0.163 2.443 -1.822", "H -1.220 0.435 0.566", "H 2.476 -0.662 2.044", "H 1.542 0.554 1.741", "H 1.308 2.896 1.461", "H 1.798 -0.719 -0.294", "H -2.048 1.999 1.081", "H 0.307 -1.414 1.605", "H -0.615 1.742 1.702", "H 1.101 2.554 2.954"], "intermediate 3": ["N -0.912 -0.265 -2.947", "Si -0.094 0.107 -1.538", "N 1.456 -0.849 -1.274", "N 0.440 1.695 -1.504", "O -0.965 -0.390 -0.208", "Si -1.529 -2.153 0.437", "F -2.980 -1.454 0.603", "F -2.108 -3.645 0.848", "F -1.089 -2.639 -1.053", "O 1.692 -0.385 1.500", "O 0.991 2.220 2.055", "O -0.426 -2.085 1.625", "O -1.510 1.341 1.485", "H -1.538 -1.063 -3.026", "H -0.615 0.093 -3.852", "H 2.216 -0.556 -1.901", "H 1.337 -1.861 -1.412", "H 1.170 2.017 -0.871", "H -0.148 2.460 -1.828", "H -1.218 0.376 0.491", "H 2.438 -0.675 2.046", "H 1.524 0.557 1.741", "H 1.352 2.886 1.446", "H 1.782 -0.716 -0.288", "H -2.075 2.048 1.137", "H 0.286 -1.397 1.615", "H -0.649 1.769 1.728", "H 1.174 2.562 2.946"], "saddle 3": ["N -0.896 -0.216 -2.971", "Si -0.085 0.157 -1.554", "N 1.444 -0.842 -1.292", "N 0.504 1.729 -1.546", "O -0.971 -0.330 -0.251", "Si -1.537 -2.300 0.503", "F -2.965 -1.572 0.586", "F -2.064 -3.776 0.954", "F -1.078 -2.712 -0.985", "O 1.647 -0.394 1.496", "O 1.001 2.217 2.053", "O -0.432 -2.077 1.648", "O -1.558 1.389 1.535", "H -1.585 -0.962 -3.025", "H -0.559 0.075 -3.885", "H 2.211 -0.574 -1.920", "H 1.293 -1.850 -1.425", "H 1.227 2.041 -0.900", "H -0.057 2.506 -1.889", "H -1.235 0.388 0.437", "H 2.380 -0.693 2.056", "H 1.487 0.551 1.736", "H 1.365 2.865 1.428", "H 1.772 -0.716 -0.307", "H -2.120 2.114 1.221", "H 0.276 -1.379 1.596", "H -0.690 1.801 1.766", "H 1.223 2.559 2.934"], "the products' complex": ["N -0.999 -1.150 0.899", "Si -1.136 0.657 1.107", "N -1.218 1.114 -0.640", "N -2.559 1.151 1.813", "O 0.178 1.184 1.826", "Si 2.353 -0.475 -1.655", "F 1.261 -1.345 -0.664", "F 2.512 -1.797 -2.606", "F 3.433 0.382 -2.652", "O 3.366 -0.330 -0.334", "O 2.328 -0.147 2.151", "O 1.116 0.603 -1.989", "O -3.096 -1.019 -1.055", "H -0.131 -1.409 0.386", "H -1.800 -1.497 0.334", "H -1.979 0.577 -1.104", "H -1.417 2.114 -0.776", "H -3.461 1.117 1.340", "H 1.050 0.659 1.954", "H 4.181 0.168 -0.499", "H -2.648 1.294 2.817", "H -4.038 -0.941 -0.837", "H 2.960 0.312 2.726", "H 2.773 -0.223 1.267", "H 1.360 1.331 -2.580", "H -0.324 0.904 -1.170", "H -3.066 -1.571 -1.852", "H -0.998 -1.661 1.793"], "saddle 4": ["N -0.109 1.313 -2.057", "Si 0.042 -0.182 -1.319", "N -0.862 -1.341 -2.435", "N 1.669 -0.618 -1.142", "O -0.746 -0.420 0.103", "Si -0.816 -2.111 1.451", "F -2.352 -1.653 1.537", "F -0.987 -3.453 2.364", "F -0.415 -2.880 0.089", "O 1.953 0.599 1.478", "O 0.490 2.925 1.664", "O 0.311 -1.374 2.329", "O -1.780 1.567 1.236", "H -0.985 1.645 -2.455", "H 0.517 2.082 -1.823", "H -0.424 -1.417 -3.364", "H -1.841 -1.059 -2.595", "H 2.312 -0.414 -1.907", "H 1.915 -1.509 -0.710", "H -1.204 0.411 0.547", "H 2.117 0.306 0.552", "H 2.813 0.562 1.927", "H 1.098 2.153 1.570", "H -0.900 -2.292 -2.044", "H -2.392 2.053 0.661", "H 0.843 -0.600 2.009", "H -1.002 2.174 1.386", "H 0.736 3.532 0.950"], "intermediate 4": ["N -1.873 -2.113 -1.270", "Si -1.380 -0.797 -0.351", "N -1.921 -0.987 1.419", "N -2.121 0.695 -0.753", "O 0.209 -0.702 -0.255", "Si 1.609 -1.055 0.645", "F 1.896 -2.530 -0.079", "F 3.053 -1.103 1.499", "F 0.758 -1.746 1.928", "O -0.085 2.394 0.171", "O 1.674 1.890 -1.854", "O 1.375 0.650 1.474", "O 2.577 -0.211 -0.715", "H -1.337 -2.976 -1.323", "H -2.827 -2.223 -1.606", "H -2.845 -1.424 1.526", "H -1.953 -0.092 1.927", "H 0.834 1.364 1.009", "H -3.013 0.921 -0.310", "H -0.362 3.226 0.584", "H -2.181 0.931 -1.745", "H -0.912 1.919 -0.122", "H 1.002 2.222 -1.211", "H 1.180 1.688 -2.665", "H 2.165 1.059 1.865", "H -1.234 -1.572 1.922", "H 3.514 -0.047 -0.518", "H 2.198 0.618 -1.192"]}, "run_times": ["search by a learned potential (OrbMol-v2) plus a model of solvation (28 atoms): 896 s on 32 vCPUs (AMD EPYC).", "convergence of saddles, with the descents to their ends, by B3LYP-D4 in C-PCM water, in PySCF, 8 runs (28 atoms): 534 to 1,139 s each on 8 vCPUs (AMD EPYC, Intel Xeon).", "relaxation of the lowest candidates by B3LYP-D4 in C-PCM water, in PySCF, 7 runs (15 to 28 atoms): 373 to 736 s each on 8 vCPUs (AMD EPYC, Intel Xeon).", "vibrations by B3LYP-D4 in C-PCM water, in PySCF, 11 runs (28 atoms): 458 to 781 s each on 32 vCPUs (AMD EPYC, Intel Xeon).", "def2-TZVPD single points in PySCF, in four functionals in SMD water, and in ωB97M-V also in C-PCM and a vacuum, 15 runs (28 atoms): 497 to 876 s each on 8 vCPUs (AMD EPYC, Intel Xeon).", "search by a learned potential (OrbMol-v2) plus a model of solvation, 3 runs (12 to 15 atoms): 99 to 310 s each on 16 vCPUs (AMD EPYC).", "vibrations by B3LYP-D4 in C-PCM water, in PySCF (15 atoms): 196 s on 16 vCPUs (AMD EPYC).", "relaxation of the lowest candidates by B3LYP-D4 in C-PCM water, in PySCF, 4 runs (3 to 13 atoms): 16 to 146 s each on 4 vCPUs (AMD EPYC).", "vibrations by B3LYP-D4 in C-PCM water, in PySCF, 4 runs (3 to 13 atoms): 7 to 191 s each on 4 vCPUs (AMD EPYC, Intel Xeon).", "search by a learned potential (OrbMol-v2) plus a model of solvation, 2 runs (3 to 6 atoms): 10 to 93 s each on 4 vCPUs (AMD EPYC).", "def2-TZVPD single points in PySCF, in four functionals in SMD water, and in ωB97M-V also in C-PCM and a vacuum, 5 runs (3 to 15 atoms): 18 to 232 s each on 4 vCPUs (AMD EPYC, Intel Xeon)."]}